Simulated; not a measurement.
{"formula": "C6H10NO5P", "space_group": "P-1", "property": "relaxed structure and formation energy", "method": {"name": "r²SCAN+rVV10", "program": "dft", "known_error": "On molecular and organic crystals with hydrogen in our tests, none with a Hubbard U, it put 14 formation energies 0.1 eV per atom below their measured enthalpies, and made volumes 5% too small, on average. Its competing phases and elements may have used any of our builds. Put on one zero, their energies agreed within 0.13 meV per atom in nine of ten, but about one magnetic run in fifty ended in another state."}, "notes": ["The hull is built from a list of measured and predicted phases of these elements, in the same method. Most of those were relaxed by a learned potential and then loosely by DFT, which in a few left the potential's cell as it was.", "The formation energy leaves out zero-point energy, which matters with so much hydrogen, and in our tests those of compounds rich in N–H bonds lay 0.06 to 0.19 eV per atom below their measured enthalpies.", "The cohesive energy is relative to free atoms, and not to free molecules.", "An organic compound can lie far above the hull and still keep, since its bonds change only over high barriers.", "The groups are judged by their atoms' distances, and leave out bonds to metals.", "A label such as C1 counts that element's sites, in the structure's order.", "The formation energy is relative to graphite, H₂ molecules, black P (measured enthalpies usually start from red P or else from white P, which lies higher), O₂ molecules and N₂ molecules.", "Our list of phases has no other structure of this formula, so none was compared.", "In a crystal of molecules, the gap in r²SCAN+rVV10 was typically 35 to 45% narrower than by G₀W₀ in our tests."], "values": {"formation_energy_eV_per_atom": -0.698, "energy_above_hull_meV_per_atom": 145, "cohesive_energy_eV_per_atom": 4.71, "band_gap_eV": 3.78, "gap_is_direct": false, "least_direct_gap_eV": 3.87, "density_g_per_cm3": 1.74, "volume_Å3_per_atom": 8.62, "magnetic_order": "none", "covalent_groups_of_non_metals_per_formula_unit": {"C6H8NO": 1, "H2PO4": 1}, "dimensions_of_bonding": 0, "is_polar": false, "nearest_neighbours_Å": {"H–O": 0.99, "H–N": 1.04, "C–H": 1.08, "C–N": 1.34, "P–O": 1.51}, "neighbours": {"C1": "1 H at 1.08 Å, 1 N at 1.34 Å and 1 C at 1.37 Å (N–C–C 120°)", "C2": "2 H at 1.09 and 1.10 Å (106° apart), 1 O at 1.40 Å and 1 C at 1.51 Å (O–C–C 113°)", "C3": "1 N at 1.34 Å and 2 C at 1.39 and 1.51 Å", "C4, C5 and C6": "1 H at 1.08 Å and 2 C at 1.37 to 1.39 Å (C–C–C 118 to 120°)", "H1, H2, H5, H6, H7 and H9": "1 C at 1.08 to 1.10 Å", "H3": "1 N at 1.04 Å, facing 1 O at 1.74 Å (N–H···O 154°)", "H4, H8 and H10": "1 O at 0.99 to 1.02 Å, facing 1 O at 1.51 to 1.72 Å (O–H···O 165 to 177°)", "P": "4 O at 1.51 to 1.58 Å", "O1": "1 H at 0.99 Å and 1 C at 1.40 Å", "O2": "1 H at 1.51 Å (bonded to another atom) and 1 P at 1.52 Å", "O3": "1 P at 1.51 Å", "O4 and O5": "1 H at 1.02 Å and 1 P at 1.57 to 1.58 Å", "N": "1 H at 1.04 Å and 2 C at 1.34 Å (C–N–C 123°)"}, "lowest_mixture_of_other_formulas": [{"formula": "NH4H2PO4", "space_group": "Fdd2", "share_of_atoms": 0.522, "formation_energy_eV_per_atom": -1.296, "structure_is_from": "the Materials Project"}, {"formula": "C", "share_of_atoms": 0.239}, {"formula": "H2O", "space_group": "R-3", "share_of_atoms": 0.13, "formation_energy_eV_per_atom": -1.067, "structure_is_from": "the Materials Project"}, {"formula": "CH4", "space_group": "I-43m", "share_of_atoms": 0.109, "formation_energy_eV_per_atom": -0.258, "structure_is_from": "the Materials Project"}], "energy_above_that_mixture_meV_per_atom": 145}, "measured": ["Measured at an unlisted temperature: a = 7.883 Å, b = 8.004 Å, c = 8.209 Å, α = 65.50°, β = 69.57° and γ = 69.04° (Demir et al., Acta Crystallographica C, 2003; COD 2013385). The relaxed volume is 7.3% smaller. In the measured cell, the relaxed fractional coordinates put every atom but H within 0.27 Å of its measured place, and every H within 0.33 Å. A measured place of H is often rough, above all where it was found with X-rays, which hardly see H and put it too near the atom that it is bonded to.", "Measured: volume 9.30 Å³/atom (293 K, diffraction)."], "structure": {"cell": {"a": 7.686, "b": 7.723, "c": 8.227, "alpha": 63.67, "beta": 68.36, "gamma": 69.42}, "sites": [["C", "2i", 0.0161, 0.3288, 0.2779], ["C", "2i", 0.13, 0.0921, 0.7411], ["C", "2i", 0.1471, 0.1319, 0.54], ["C", "2i", 0.157, 0.2271, 0.1703], ["C", "2i", 0.29, 0.0226, 0.4372], ["C", "2i", 0.2965, 0.0723, 0.2514], ["H", "2i", 0.0995, 0.5507, 0.7704], ["H", "2i", 0.081, 0.9537, 0.8297], ["H", "2i", 0.0947, 0.636, 0.4709], ["H", "2i", 0.1242, 0.7532, 0.1566], ["H", "2i", 0.1581, 0.2657, 0.0265], ["H", "2i", 0.2741, 0.0647, 0.7558], ["H", "2i", 0.3938, 0.9, 0.5051], ["H", "2i", 0.378, 0.3928, 0.6128], ["H", "2i", 0.4092, 0.9891, 0.1703], ["H", "2i", 0.3905, 0.6499, 0.9179], ["P", "2i", 0.4647, 0.556, 0.242], ["O", "2i", 0.0128, 0.2509, 0.7986], ["O", "2i", 0.3223, 0.4831, 0.4291], ["O", "2i", 0.3712, 0.6989, 0.0835], ["O", "2i", 0.4086, 0.3342, 0.74], ["O", "2i", 0.3886, 0.6272, 0.8057], ["N", "2i", 0.0163, 0.28, 0.4563]], "relaxed_in": "r²SCAN+rVV10", "before_relaxation": {"source": "a measured one from the Crystallography Open Database", "space_group": "P-1", "cell": {"a": 7.883, "b": 8.004, "c": 8.209, "alpha": 65.5, "beta": 69.57, "gamma": 69.04}, "sites": [["C", "2i", 0.0273, 0.3218, 0.273], ["C", "2i", 0.1239, 0.1018, 0.7392], ["C", "2i", 0.1436, 0.1355, 0.5395], ["C", "2i", 0.1649, 0.2158, 0.1728], ["C", "2i", 0.282, 0.0222, 0.4431], ["C", "2i", 0.2941, 0.0643, 0.2591], ["H", "2i", 0.0618, 0.577, 0.7821], ["H", "2i", 0.066, 0.9971, 0.8149], ["H", "2i", 0.0677, 0.6425, 0.4923], ["H", "2i", 0.1026, 0.7427, 0.1646], ["H", "2i", 0.1716, 0.2449, 0.049], ["H", "2i", 0.2474, 0.0653, 0.761], ["H", "2i", 0.3664, 0.9182, 0.5022], ["H", "2i", 0.3858, 0.4011, 0.6454], ["H", "2i", 0.389, 0.9909, 0.1931], ["H", "2i", 0.404, 0.6606, 0.8872], ["P", "2i", 0.4506, 0.5498, 0.25], ["O", "2i", 0.0175, 0.2601, 0.7935], ["O", "2i", 0.3158, 0.4969, 0.4343], ["O", "2i", 0.3589, 0.6825, 0.0933], ["O", "2i", 0.4158, 0.351, 0.7403], ["O", "2i", 0.4206, 0.6373, 0.7875], ["N", "2i", 0.0211, 0.2795, 0.4517]]}}, "notes_on_the_results": {"notes": ["DFT reaches this structure both by itself and after a learned potential has taken the relaxation's first steps. No distortion of lower symmetry was looked for, except any that an order of spins or orbitals brings, so the crystal may be unstable against one.", "Its volume ends 7% smaller than in the measured structure from which it began. The calculation leaves out thermal and zero-point expansion.", "The strongest bonds, judged by their lengths, form separate C₆H₈ON and H₂PO₄ groups, and the shortest contact between those is H–O at 1.51 Å. That joins two of one kind of part, and not parts of different kinds. Between atoms other than H it is O–O at 2.53 Å.", "The relaxed crystal is itself among the listed phases, and the Materials Project or the COD lists a sample in its space group.", "No moments survive from a start with parallel spins.", "The band gap is indirect, from a point near k = (0.06, 0.44, 0.29) to the zone-boundary point k = (0, 0, 0.5). The least direct gap lies at a point near k = (0, 0.07, −0.4). Here k is in the reciprocal axes of the conventional cell."]}, "run_times": {"relaxation_and_ground_state": ["The learned potential PET-MAD, first guess at the structure, which DFT may not use (46 atoms): 26 s on 4 vCPUs (Intel Xeon).", "r²SCAN+rVV10 single point, 2 runs (46 atoms, 3×3×3 k-mesh, spin-polarised): 9 to 12 s each on 16 vCPUs (AMD EPYC).", "r²SCAN+rVV10 relaxation, 4 runs (46 atoms): from 22 s (3×3×3 k-mesh, 10 steps) to 32 s (3×3×3 k-mesh, 15 steps) on 16 vCPUs (AMD EPYC), summing to 1.9 min.", "r²SCAN+rVV10 single point with band energies, 3 runs (46 atoms, 3×3×3 k-mesh): from 6 s (bands at 15 k-points) to 18 s (bands at 125 k-points) on 16 vCPUs (AMD EPYC), summing to 33 s.", "Together these used 46 vCPU-minutes."]}}